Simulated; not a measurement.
{"material": "monolayer WSSe (Se side down) on RhTe₂", "family": "contacts to monolayer semiconductors", "design": {"channel": "Se-down-WSSe", "contact": "RhTe2", "face": null}, "system": "monolayer WSSe (Se side down) on RhTe₂", "channel": "WSSe (Se side down)", "contact": "RhTe₂", "contact_structure": "1T", "contact_face": "(0001)", "method": "One unstrained sheet on a slab of the contact, relaxed in r²SCAN+rVV10 by our DFT code, with 0.1 eV of Gaussian smearing, from a structure that the learned potential PET-MAD had chosen and relaxed. The free sheet's HSE06 band edges, with spin–orbit shifts from r²SCAN in VASP, are placed by the electrostatic potential at the sheet's innermost atoms. The values are the cells' weighted mean.", "check_against_measurements": {"summary": "Against published spectra of 18 monolayers on clean conductors (such as those of Bruix et al.), hole barriers were 0.20 eV off (root mean square, and 0.64 at worst), and the change from one channel to another 0.13 eV off, while three monolayer transistors' electron barriers (Xing et al. and Liu et al.) were 0.16 to 0.63 eV under the calculated ones. The change from one contact to another is much less sure: in those spectra it was 0.23 eV off, no better than predicting no change (0.20), and in devices, mostly of thicker flakes that were calculated as one sheet, it was 0.34 eV off against 0.42, a gain that rests on one laboratory's series, with only 5 of 14 large calculated changes measured at half their size or more. One more measured contact gave no result, as its relaxation didn't settle. A later comparison, with one spectrum each of MoSSe, WSSe, PtTe₂, phosphorene, arsenene and PbI₂ (such as that of Sakano et al.), was worse: their hole barriers were 0.38 eV off (0.73 for phosphorene), and a change of channel 0.41 eV, against 0.73 for predicting none. Beyond those, only the dichalcogenides of Mo and W, PtSe₂, InSe and GaSe were compared. The other properties, the metallic compounds and most of the other contacts weren't.", "properties": {"electron barrier": {"bar": "missed, with an error of 0.23 eV in a change of contact in spectra, against 0.20 for predicting no change, though it met the bar in devices and, over all the spectra, for a change of channel", "least_change_taken_as_resolved": "0.45 eV"}, "hole barrier": {"bar": "missed, with an error of 0.23 eV in a change of contact in spectra, against 0.20 for predicting no change, though it met the bar in devices and, over all the spectra, for a change of channel", "least_change_taken_as_resolved": "0.45 eV"}}, "failed": {"a barrier's change between two contacts, against spectra": "an error in a change of 0.23 eV, against a bar of 0.40 and 0.20 for predicting no change, though it beat that against devices"}}, "limits": "This is an ideal, clean and static contact to an undoped sheet, unlike a metal that is evaporated straight onto one. The free sheet's edges are moved rigidly, which leaves out the contact's screening of the gap and the mixing of their states. Barriers read from transistors can be far lower. Only pure Fe, Co and Ni have spin, and no charge density wave is looked for, though a contact's free top layer can relax into one. The sheet can shift one thin slab's work function by up to about 0.3 eV.", "notes": ["its edges are moved with the potential at its middle, so once carriers enter a band that lies on one side, the barriers can be off by about 0.3 eV"], "definitions": "The electron barrier is the sheet's conduction edge less the Fermi level, and the hole barrier the Fermi level less its valence edge. The spacing is between the two facing planes of atoms. The work of separation parts the two without letting either relax.", "free_sheet": {"structure": "Janus 2H", "lattice_A": [3.233, 3.233], "ionisation_energy_eV": 5.216, "electron_affinity_eV": 3.286}, "values": {"electron_barrier_eV": 1.473, "hole_barrier_eV": 0.457, "work_function_of_slab_underside_eV": 5.198, "vacuum_level_change_on_adding_sheet_eV": 0.288, "rigid_work_of_separation_J_per_m2": 0.304, "spacing_between_outer_planes_A": 3.51}, "cells": [{"contact_thickness": "2 layers", "contact_strains": [-0.003, -0.003], "area_A2": 171.99, "weight": 1, "values": {"electron_barrier_eV": 1.473, "hole_barrier_eV": 0.457, "work_function_of_slab_underside_eV": 5.198, "vacuum_level_change_on_adding_sheet_eV": 0.288, "rigid_work_of_separation_J_per_m2": 0.304, "spacing_between_outer_planes_A": 3.51}, "largest_force_eV_per_A": 0.037, "structure_from_learned_potential": {"cell_A": [[-1.616, -13.999, 0.0], [11.315, -8.4, 0.0], [0.0, 0.0, 29.002]], "symbols": ["W", "S", "Se", "W", "S", "Se", "W", "S", "Se", "W", "S", "Se", "W", "S", "Se", "W", "S", "Se", "W", "S", "Se", "W", "S", "Se", "W", "S", "Se", "W", "S", "Se", "W", "S", "Se", "W", "S", "Se", "W", "S", "Se", "W", "S", "Se", "W", "S", "Se", "W", "S", "Se", "W", "S", "Se", "W", "S", "Se", "W", "S", "Se", "Te", "Te", "Te", "Te", "Te", "Te", "Te", "Te", "Te", "Te", "Te", "Te", "Te", "Rh", "Rh", "Rh", "Rh", "Rh", "Rh", "Rh", "Rh", "Rh", "Rh", "Rh", "Rh", "Rh", "Te", "Te", "Te", "Te", "Te", "Te", "Te", "Te", "Te", "Te", "Te", "Te", "Te", "Te", "Te", "Te", "Te", "Te", "Te", "Te", "Te", "Te", "Te", "Te", "Te", "Te", "Rh", "Rh", "Rh", "Rh", "Rh", "Rh", "Rh", "Rh", "Rh", "Rh", "Rh", "Rh", "Rh", "Te", "Te", "Te", "Te", "Te", "Te", "Te", "Te", "Te", "Te", "Te", "Te", "Te"], "positions_A": [[6.527, -29.701, 20.468], [6.522, -27.835, 21.998], [6.515, -27.829, 18.773], [4.9, -26.902, 20.47], [4.903, -25.037, 21.998], [4.902, -25.038, 18.763], [3.288, -24.104, 20.465], [3.291, -22.237, 21.998], [3.293, -22.229, 18.772], [11.374, -32.509, 20.466], [11.371, -30.64, 21.999], [11.382, -30.643, 18.774], [9.754, -29.707, 20.466], [9.752, -27.839, 21.997], [9.754, -27.846, 18.764], [8.139, -26.904, 20.465], [8.139, -25.039, 21.998], [8.146, -25.036, 18.769], [6.521, -24.108, 20.466], [6.52, -22.24, 21.998], [6.525, -22.247, 18.769], [4.907, -21.301, 20.466], [4.905, -19.437, 21.997], [4.904, -19.434, 18.763], [3.288, -18.505, 20.466], [3.288, -16.641, 21.998], [3.293, -16.642, 18.765], [12.988, -29.704, 20.473], [12.986, -27.836, 21.999], [12.979, -27.839, 18.774], [11.365, -26.904, 20.467], [11.372, -25.039, 21.998], [11.377, -25.035, 18.768], [9.757, -24.106, 20.47], [9.755, -22.238, 22.002], [9.757, -22.237, 18.779], [8.135, -21.306, 20.471], [8.136, -19.438, 21.998], [8.137, -19.445, 18.768], [6.521, -18.507, 20.465], [6.525, -16.64, 21.998], [6.535, -16.634, 18.774], [4.906, -15.711, 20.471], [4.903, -13.84, 22.0], [4.904, -13.85, 18.776], [3.286, -12.906, 20.466], [3.29, -11.04, 21.997], [3.296, -11.04, 18.764], [12.989, -24.104, 20.466], [12.988, -22.238, 21.998], [12.986, -22.236, 18.768], [11.372, -21.301, 20.47], [11.371, -19.437, 21.998], [11.367, -19.435, 18.768], [9.752, -18.503, 20.465], [9.756, -16.638, 21.998], [9.759, -16.637, 18.762], [0.018, 0.014, 15.262], [0.517, -3.847, 15.323], [0.992, -7.723, 15.287], [4.143, -5.363, 15.287], [1.511, -11.615, 15.323], [4.621, -9.256, 15.293], [7.733, -6.868, 15.318], [2.01, -15.494, 15.303], [5.13, -13.091, 15.288], [8.215, -10.747, 15.308], [5.59, -16.997, 15.299], [8.738, -14.647, 15.297], [9.23, -18.49, 15.302], [1.39, -1.788, 13.891], [1.887, -5.641, 13.91], [2.37, -9.532, 13.91], [5.5, -7.171, 13.901], [2.879, -13.404, 13.909], [5.995, -11.03, 13.874], [9.082, -8.666, 13.896], [3.371, -17.28, 13.879], [6.484, -14.916, 13.909], [9.595, -12.546, 13.915], [6.981, -18.788, 13.912], [10.087, -16.426, 13.869], [-0.719, -11.893, 13.899], [0.646, -13.692, 12.518], [2.753, -3.572, 12.494], [3.251, -7.444, 12.533], [6.366, -5.08, 12.516], [3.742, -11.318, 12.516], [6.86, -8.946, 12.487], [8.351, -20.576, 12.523], [4.249, -15.188, 12.514], [7.366, -12.836, 12.516], [10.458, -10.463, 12.52], [7.84, -16.708, 12.507], [-0.348, -5.926, 12.515], [0.149, -9.817, 12.496], [0.0, 0.0, 9.795], [0.497, -3.877, 9.795], [0.995, -7.753, 9.795], [4.103, -5.384, 9.795], [1.492, -11.63, 9.795], [4.601, -9.261, 9.795], [7.709, -6.892, 9.795], [1.99, -15.507, 9.795], [5.098, -13.138, 9.795], [8.207, -10.769, 9.795], [5.596, -17.014, 9.795], [8.704, -14.645, 9.795], [9.202, -18.522, 9.795], [1.368, -1.795, 8.418], [1.865, -5.672, 8.418], [2.363, -9.548, 8.418], [5.471, -7.179, 8.418], [2.86, -13.425, 8.418], [5.969, -11.056, 8.418], [9.077, -8.687, 8.418], [3.357, -17.302, 8.418], [6.466, -14.933, 8.418], [9.575, -12.564, 8.418], [6.963, -18.809, 8.418], [10.072, -16.44, 8.418], [-0.746, -11.917, 8.418], [0.622, -13.712, 7.0], [2.736, -3.59, 7.0], [3.233, -7.466, 7.0], [6.342, -5.097, 7.0], [3.73, -11.343, 7.0], [6.839, -8.974, 7.0], [8.331, -20.604, 7.0], [4.228, -15.22, 7.0], [7.336, -12.851, 7.0], [10.445, -10.482, 7.0], [7.834, -16.727, 7.0], [-0.373, -5.959, 7.0], [0.124, -9.835, 7.0]]}, "structure_after_dft": {"cell_A": [[-1.616, -13.999, 0.0], [11.315, -8.4, 0.0], [0.0, 0.0, 29.002]], "symbols": ["W", "S", "Se", "W", "S", "Se", "W", "S", "Se", "W", "S", "Se", "W", "S", "Se", "W", "S", "Se", "W", "S", "Se", "W", "S", "Se", "W", "S", "Se", "W", "S", "Se", "W", "S", "Se", "W", "S", "Se", "W", "S", "Se", "W", "S", "Se", "W", "S", "Se", "W", "S", "Se", "W", "S", "Se", "W", "S", "Se", "W", "S", "Se", "Te", "Te", "Te", "Te", "Te", "Te", "Te", "Te", "Te", "Te", "Te", "Te", "Te", "Rh", "Rh", "Rh", "Rh", "Rh", "Rh", "Rh", "Rh", "Rh", "Rh", "Rh", "Rh", "Rh", "Te", "Te", "Te", "Te", "Te", "Te", "Te", "Te", "Te", "Te", "Te", "Te", "Te", "Te", "Te", "Te", "Te", "Te", "Te", "Te", "Te", "Te", "Te", "Te", "Te", "Te", "Rh", "Rh", "Rh", "Rh", "Rh", "Rh", "Rh", "Rh", "Rh", "Rh", "Rh", "Rh", "Rh", "Te", "Te", "Te", "Te", "Te", "Te", "Te", "Te", "Te", "Te", "Te", "Te", "Te"], "positions_A": [[6.528, -29.699, 20.466], [6.522, -27.833, 21.996], [6.515, -27.83, 18.772], [4.9, -26.903, 20.468], [4.903, -25.035, 21.993], [4.9, -25.039, 18.759], [3.289, -24.1, 20.461], [3.296, -22.236, 21.997], [3.291, -22.227, 18.772], [11.372, -32.51, 20.464], [11.372, -30.643, 21.998], [11.381, -30.643, 18.777], [9.758, -29.708, 20.463], [9.753, -27.84, 21.993], [9.754, -27.844, 18.761], [8.14, -26.904, 20.461], [8.14, -25.04, 21.993], [8.145, -25.038, 18.762], [6.522, -24.111, 20.46], [6.521, -22.244, 21.994], [6.526, -22.247, 18.764], [4.911, -21.302, 20.462], [4.906, -19.437, 21.992], [4.903, -19.436, 18.758], [3.287, -18.506, 20.462], [3.288, -16.642, 21.994], [3.292, -16.642, 18.76], [12.99, -29.704, 20.474], [12.984, -27.833, 21.998], [12.977, -27.84, 18.777], [11.366, -26.901, 20.464], [11.376, -25.036, 21.994], [11.375, -25.033, 18.761], [9.758, -24.105, 20.467], [9.756, -22.237, 22.0], [9.756, -22.235, 18.786], [8.136, -21.306, 20.469], [8.136, -19.437, 21.994], [8.134, -19.443, 18.763], [6.521, -18.504, 20.461], [6.528, -16.64, 21.996], [6.532, -16.633, 18.772], [4.908, -15.712, 20.469], [4.902, -13.842, 21.997], [4.904, -13.849, 18.778], [3.289, -12.905, 20.462], [3.292, -11.039, 21.993], [3.292, -11.038, 18.759], [12.992, -24.103, 20.46], [12.99, -22.238, 21.994], [12.987, -22.235, 18.761], [11.374, -21.301, 20.468], [11.368, -19.435, 21.994], [11.365, -19.436, 18.763], [9.751, -18.504, 20.46], [9.758, -16.639, 21.993], [9.757, -16.636, 18.758], [0.004, 0.002, 15.21], [0.51, -3.861, 15.279], [0.98, -7.732, 15.244], [4.132, -5.373, 15.243], [1.5, -11.626, 15.282], [4.609, -9.272, 15.253], [7.72, -6.881, 15.274], [1.992, -15.507, 15.267], [5.124, -13.105, 15.239], [8.205, -10.748, 15.267], [5.578, -17.003, 15.255], [8.721, -14.664, 15.252], [9.227, -18.504, 15.266], [1.382, -1.802, 13.867], [1.877, -5.65, 13.886], [2.359, -9.543, 13.891], [5.489, -7.185, 13.881], [2.867, -13.417, 13.895], [5.989, -11.036, 13.852], [9.066, -8.674, 13.867], [3.356, -17.286, 13.859], [6.474, -14.928, 13.879], [9.583, -12.555, 13.903], [6.976, -18.796, 13.899], [10.077, -16.441, 13.849], [-0.726, -11.9, 13.877], [0.636, -13.706, 12.495], [2.743, -3.585, 12.466], [3.24, -7.459, 12.506], [6.356, -5.092, 12.502], [3.733, -11.333, 12.499], [6.846, -8.96, 12.457], [8.341, -20.585, 12.499], [4.234, -15.202, 12.488], [7.355, -12.847, 12.492], [10.445, -10.478, 12.498], [7.833, -16.723, 12.482], [-0.363, -5.941, 12.498], [0.138, -9.83, 12.471], [0.0, 0.0, 9.819], [0.497, -3.877, 9.819], [0.995, -7.753, 9.819], [4.103, -5.384, 9.819], [1.492, -11.63, 9.819], [4.601, -9.261, 9.819], [7.709, -6.892, 9.819], [1.99, -15.507, 9.819], [5.098, -13.138, 9.819], [8.207, -10.769, 9.819], [5.596, -17.014, 9.819], [8.704, -14.645, 9.819], [9.202, -18.522, 9.819], [1.368, -1.795, 8.456], [1.865, -5.672, 8.456], [2.363, -9.548, 8.456], [5.471, -7.179, 8.456], [2.86, -13.425, 8.456], [5.969, -11.056, 8.456], [9.077, -8.687, 8.456], [3.357, -17.302, 8.456], [6.466, -14.933, 8.456], [9.575, -12.564, 8.456], [6.963, -18.809, 8.456], [10.072, -16.44, 8.456], [-0.746, -11.917, 8.456], [0.622, -13.712, 7.036], [2.736, -3.59, 7.036], [3.233, -7.466, 7.036], [6.342, -5.097, 7.036], [3.73, -11.343, 7.036], [6.839, -8.974, 7.036], [8.331, -20.604, 7.036], [4.228, -15.22, 7.036], [7.336, -12.851, 7.036], [10.445, -10.482, 7.036], [7.834, -16.727, 7.036], [-0.373, -5.959, 7.036], [0.124, -9.835, 7.036]]}}], "notes_on_the_results": {"notes": ["the sheet is polar, so its ionisation energy and affinity are those of the side that faces the contact; on the free sheet's far side the vacuum level differs from that side's by +0.71 eV, in r²SCAN"]}, "run_times": ["starting structure from the learned potential PET-MAD (135 atoms): 34 s on 16 vCPUs (Intel Xeon).", "r²SCAN+rVV10 relaxation in our DFT code (135 atoms): 447 s on 60 vCPUs (AMD EPYC).", "r²SCAN+rVV10 single point in our DFT code (135 atoms): 788 s on 60 vCPUs (Intel Xeon).", "r²SCAN+rVV10 single points on the whole and its two parts in our DFT code (135 atoms): 336 s on 60 vCPUs (AMD EPYC)."]}